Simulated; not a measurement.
{"formula": "KNa2AuO2", "space_group": "Pnnm", "property": "electric field gradients and quadrupole couplings", "method": {"name": "r²SCAN", "program": "dft", "known_error": "These runs use's own PAW data, which differ from the ground state's."}, "notes": ["The gradients are for atoms at rest. Vzz is the tensor's principal value of largest size. A coupling is the size of eQVzz/h, for the isotope's tabulated quadrupole moment Q (Stone, IAEA, INDC(NDS)-0833, 2021).", "Spin–orbit coupling is left out, which can move the gradients at and beside Au. In our tests it moved some heavy elements' by next to nothing, and Bi's in Bi₂Se₃ by over half.", "The remaining notes are on the crystal's structure and ground state.", "In our tests on compounds of Rh, Ir, Pd, Pt or Au with oxygen or a halogen, the gap in r²SCAN was typically 30 to 50% narrower than HSE06's, which may itself be too wide.", "With spin–orbit coupling a gap in r²SCAN is usually too narrow, so it needn't be nearer the real one than the gap without."], "structure": {"cell": {"a": 5.476, "b": 10.006, "c": 3.914}, "sites": [["K", "2a", 0, 0, 0], ["Na", "4g", 0.4104, 0.2304, 0], ["Au", "2c", 0, 0.5, 0], ["O", "4g", 0.249, 0.6477, 0]], "relaxed_in": "r²SCAN", "starting_structure": "a measured one from the Crystallography Open Database"}, "values": {"sites": {"K": {"Vzz_1e21_V_per_m2": 4.55, "asymmetry": 0.04, "isotope": "39K", "quadrupole_coupling_size_MHz": 6.63, "highest_NQR_line_MHz": 3.32}, "Na": {"Vzz_1e21_V_per_m2": 2.72, "asymmetry": 0.07, "isotope": "23Na", "quadrupole_coupling_size_MHz": 6.84, "highest_NQR_line_MHz": 3.42}, "Au": {"Vzz_1e21_V_per_m2": -54.9, "asymmetry": 0.06, "Vzz_axis": "towards a neighbouring O", "isotope": "197Au", "quadrupole_coupling_size_MHz": 726, "highest_NQR_line_MHz": 363}, "O": {"Vzz_1e21_V_per_m2": 10.8, "asymmetry": 0.14, "isotope": "17O", "quadrupole_coupling_size_MHz": 6.68, "highest_NQR_line_MHz": 2.0}}}, "ground_state": {"method": "r²SCAN", "program": "dft", "energy_above_hull_meV_per_atom": 0, "magnetic_order": "none"}, "notes_on_the_results": {"notes": ["Among the atoms of Au, Vzz lies along 2 different directions.", "By Löwdin's projections in the DFT code, Au's d orbitals hold 9.52 electrons, and dxy + dx²−y² − (dxz + dyz)/2 − dz² is +0.44, with z along the axis of Vzz. These counts move charge from anions to cations, so they compare only between sites with like neighbours, and to about 0.03 electron. A positive imbalance makes Vzz more positive, but uneven p orbitals, which aren't counted, often outweigh it.", "The gradient at Au is less sure than the known error says. Those of linear gold(I) were 11 to 38% too small, and those of square-planar gold(III) up to 1.9 mm/s off, most of all where the measured one is near zero."]}, "run_times": {"this_property": ["r²SCAN single point with electric field gradients (12 atoms, 180 k-points): 11 s on 4 vCPUs (Intel Xeon).", "r²SCAN single point (12 atoms, 180 k-points): 16 s on 4 vCPUs (AMD EPYC).", "Together these used 1.8 vCPU-minutes."]}}